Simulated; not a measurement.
{"formula": "NaLiBa2H6", "space_group": "Fm-3m", "property": "Bader charges", "method": {"name": "r²SCAN, with Bader's analysis of the density", "program": "our DFT code", "known_error": "In our tests on over 100 crystals, our DFT code's and VASP's mean charges of an element differed by 0.01 e in the median, and by about 0.3 e at most, in perchlorates, where our DFT code's match a calculation with all the electrons."}, "notes": ["A Bader charge is not an oxidation state: in a salt it's usually smaller, and in an alloy it also counts how the atoms share the space.", "Our own script averages the atoms' charges, and gives any maximum of the density on a bond between two like atoms of a non-metal or metalloid to those atoms.", "The remaining notes are on the crystal's structure and ground state.", "The gap in r²SCAN is typically 20 to 30% too narrow, by our tests."], "structure": {"cell": {"a": 8.222}, "sites": [["Na", "4a", 0, 0, 0], ["Li", "4b", 0.5, 0.5, 0.5], ["Ba", "8c", 0.25, 0.25, 0.25], ["H", "24e", 0.2621, 0, 0]], "relaxed_in": "r²SCAN", "starting_structure": "a calculated one from the Open Quantum Materials Database"}, "values": {"mean_charges_e": {"Na": 0.79, "Li": 0.87, "Ba": 1.41, "H": -0.75}, "mean_basin_volumes_Å3": {"Na": 8.1, "Li": 3.4, "Ba": 26.9, "H": 12.3}}, "ground_state": {"method": "r²SCAN", "program": "our DFT code", "energy_above_hull_meV_per_atom": 13, "magnetic_order": "none"}, "run_times": {"this_property": ["Our DFT code, r²SCAN single point with Bader charges (10 atoms, 7×7×7 k-mesh): 7 s on 4 vCPUs (Intel Xeon)."]}}